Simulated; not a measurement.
{"formula": "Rb2CaYbBi2", "space_group": "P-4m2", "property": "spin–orbit splittings at the band edges", "method": {"name": "r²SCAN with spin–orbit coupling", "program": "dft", "known_error": "In our tests on 11 semiconductors with no atom heavier than tellurium, r²SCAN's split-off energies were typically 5% under the measured ones (in Carrier and Wei, arXiv:cond-mat/0403409), while its gaps are usually too narrow, and its spin splittings have had only one test against measurement (Sakano et al., arXiv:1205.3005)."}, "notes": ["The bands, and so the gap, were made self-consistent with spin–orbit coupling, with no atom moved.", "The remaining notes are on the crystal's structure and ground state.", "r²SCAN binds trivalent Yb too weakly, by about 0.6 eV for each Yb atom beyond its usual error, and divalent YbCl₂ by 0.4, in our tests against measurement.", "r²SCAN puts ytterbium's filled 4f states too high, so the real gap may be much wider than r²SCAN's.", "With spin–orbit coupling a gap in r²SCAN+rVV10 is usually too narrow, so it needn't be nearer the real one than the gap without."], "structure": {"cell": {"a": 5.388, "c": 8.619}, "sites": [["Rb", "2g", 0, 0.5, 0.3636], ["Ca", "1a", 0, 0, 0], ["Yb", "1b", 0.5, 0.5, 0], ["Bi", "2g", 0, 0.5, 0.799]], "relaxed_in": "r²SCAN+rVV10", "starting_structure": "a calculated one from the Open Quantum Materials Database"}, "values": {"r²SCAN_gap_without_the_coupling_eV": 0.14, "r²SCAN_gap_with_the_coupling_eV": 0.0}, "ground_state": {"method": "r²SCAN+rVV10", "program": "dft", "energy_above_hull_meV_per_atom": 1, "magnetic_order": "none"}, "notes_on_the_results": {"notes": ["With the coupling any gap is under 0.05 eV in this functional, so there are no band edges to tell of.", "The remaining notes are on the crystal's structure and ground state.", "Spin–orbit coupling takes the ground state's density of states at the Fermi level from 0.00 to 2.65 per eV per atom."]}, "run_times": {"this_property": ["r²SCAN single point, 2 runs (6 atoms): 9 s (36 k-points) and 22 s (150 k-points) on 4 vCPUs (Intel Xeon).", "r²SCAN single point with band energies, 2 runs (6 atoms, 96 k-points): 14 s (bands at 14 k-points) and 31 s (bands at 79 k-points) on 4 vCPUs (Intel Xeon).", "r²SCAN+SOC single point with band energies (6 atoms, 64 k-points, with a search for the band edges over many further k-points): 19 s on 16 vCPUs (AMD EPYC).", "Together these used 10 vCPU-minutes."]}}